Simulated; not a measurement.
{"series": "Cu in place of Si at the dislocations of Si", "what_changes": "the dislocation", "about": "These values are gathered from the members' own records, and the series may have further members that aren't given here. A pair of members is compared in the methods that have both. The methods disagree on it if two put it in opposite orders, each by more than any stated margin, and it's otherwise too close to tell if one is within that margin. Signs are counted likewise. A percentage is null where the mean size is within the margin. Agreement between methods doesn't show that they're right.", "quantities": [{"quantity": "the binding energy at the best place found, with the Fermi level at mid-gap unless a note says otherwise, in eV (positive for attraction)", "methods_and_checks": ["Plane-wave PAW DFT, on periodic arrays of dislocations 1 to 4 nm apart. r²SCAN relaxed the structures, and the other methods are single points. This kind of calculation missed its small check against measurements. In Si, r²SCAN binds neutral O 44% and neutral B 90% more strongly than measured, and neutral Au 53% more weakly, though measurements average over sites. A weaker check of sites, mostly against images of nitride alloys, passed with 9 of 10: in eight cases in GaN, AlN and diamond (four from one experiment) r²SCAN puts the solute on the observed side of the core, as its size alone would, and in GaN it picks the dislocation that gathers more Al, but not the one that gathers more Mg. Binding energies in other hosts, and the charge levels, are unchecked."], "members": [{"member": "30° Shockley partial", "note": "Its charge is −1 at the core and −1 in the perfect crystal.", "r²SCAN": 1.32, "HSE06": 1.47, "dielectric-dependent r²SCAN hybrid": 1.4}, {"member": "90° Shockley partial (double period)", "note": "Its charge is −1 at the core and −1 in the perfect crystal.", "r²SCAN": 1.37, "HSE06": 1.51, "dielectric-dependent r²SCAN hybrid": 1.45}, {"member": "90° Shockley partial (single period)", "note": "Its charge is −1 at the core and −1 in the perfect crystal. Its record lists doubts.", "r²SCAN": 1.58, "HSE06": 1.74, "dielectric-dependent r²SCAN hybrid": 1.66}, {"member": "Frank partial of interstitial type", "note": "Its charge is −1 at the core and −1 in the perfect crystal.", "r²SCAN": 2.12, "HSE06": 2.38, "dielectric-dependent r²SCAN hybrid": 2.24}, {"member": "Frank partial of vacancy type", "note": "Its charge is −1 at the core and −1 in the perfect crystal.", "r²SCAN": 2.28, "HSE06": 2.55, "dielectric-dependent r²SCAN hybrid": 2.41}, {"member": "perfect 60° dislocation (glide set)", "note": "Its charge is 0 at the core and −1 in the perfect crystal. In r²SCAN the clean cell would itself take up charge at that Fermi level, so the neutral line isn't the true reference there.", "r²SCAN": 1.75, "HSE06": 1.98, "dielectric-dependent r²SCAN hybrid": 1.86}, {"member": "perfect screw dislocation (glide set)", "note": "Its charge is 0 at the core and −1 in the perfect crystal.", "r²SCAN": 1.4, "HSE06": 1.6, "dielectric-dependent r²SCAN hybrid": 1.48}], "agreement": {"margin": 0.03, "all methods": {"on_each_member's_sign": {"agree": 7, "disagree": 0}, "on_each_pair's_order": {"agree": 20, "disagree": 0, "too_close_to_tell": 1}}, "HSE06 against r²SCAN": {"on_each_member's_sign": {"agree": 7, "disagree": 0}, "on_each_pair's_order": {"agree": 20, "disagree": 0, "too_close_to_tell": 1}, "mean_difference": 0.201, "mean_absolute_difference_as_percent_of_the_mean_size": 11.9, "mean_absolute_difference_in_changes_between_members_as_percent_of_their_mean_size": 14.4}, "dielectric-dependent r²SCAN hybrid against r²SCAN": {"on_each_member's_sign": {"agree": 7, "disagree": 0}, "on_each_pair's_order": {"agree": 20, "disagree": 0, "too_close_to_tell": 1}, "mean_difference": 0.0971, "mean_absolute_difference_as_percent_of_the_mean_size": 5.8, "mean_absolute_difference_in_changes_between_members_as_percent_of_their_mean_size": 5.5}}}]}